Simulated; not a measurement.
{"formula": "Sr3ScRhO6", "space_group": "R-3c", "property": "electronic permittivity and Born charges", "method": {"name": "HSE06 perturbation theory, with the ions held, on the structure from r²SCAN", "program": "dft", "known_error": "In our tests of HSE06 on 19 crystals without moments, the electronic permittivity was typically 2% from the measured one, and at worst 35% too low."}, "notes": ["The indices and the reflectance, at normal incidence, hold well below the gap and above the vibrations, and the polarisability is by Clausius and Mossotti's relation. A single permittivity is a mean over directions, and the single index and the reflectance follow from the mean electronic permittivity. The principal indices are listed lowest first, and the birefringence is their spread.", "Tensors have x along a and y in the plane of a and b, and a Born tensor is that of the atom at its site's listed position, with a row for each direction of the field.", "The structure's stability wasn't tested in HSE06.", "The remaining notes are on the crystal's structure and ground state.", "In our tests on compounds of Rh, Ir, Pd, Pt or Au with oxygen or a halogen, the gap in r²SCAN was typically 30 to 50% narrower than HSE06's, which may itself be too wide."], "values": {"electronic_permittivity": 4.15, "refractive_index": 2.04, "principal_refractive_indices": [1.971, 1.971, 2.165], "birefringence": 0.193, "reflectance_below_the_gap": 0.117, "electronic_polarisability_Å3_per_formula_unit": 18.3, "electronic_permittivity_tensor": [[3.89, 0, 0], [0, 3.89, 0], [0, 0, 4.69]], "born_charges_e": [{"site": "Sr", "mean": 2.64, "tensor": [[2.73, 0, 0], [0, 2.89, 0.31], [0, 0.22, 2.3]]}, {"site": "Sc", "mean": 3.41, "tensor": [[2.17, 0, 0], [0, 2.17, 0], [0, 0, 5.88]]}, {"site": "Rh", "mean": 1.55, "tensor": [[1.3, 0, 0], [0, 1.3, 0], [0, 0, 2.06]]}, {"site": "O", "mean": -2.15, "tensor": [[-1.68, 0.44, -0.13], [0.35, -2.29, 0.28], [-0.22, 0.41, -2.47]]}]}, "structure": {"cell": {"a": 9.681, "c": 11.036}, "sites": [["Sr", "18e", 0.3695, 0, 0.25], ["Sc", "6a", 0, 0, 0.25], ["Rh", "6b", 0, 0, 0], ["O", "36f", 0.0206, 0.1733, 0.381]], "relaxed_in": "r²SCAN", "starting_structure": "a calculated one from the Materials Project"}, "ground_state": {"method": "r²SCAN", "program": "dft", "energy_above_hull_meV_per_atom": 0, "magnetic_order": "none"}, "run_times": {"this_property": ["HSE06 single point (22 atoms, 3×3×3 k-mesh): 14 s on 16 vCPUs (AMD EPYC).", "HSE06 DFPT permittivity and Born charges with their ground state (22 atoms, 3×3×3 k-mesh): 3.5 min on 32 vCPUs (AMD EPYC).", "Together these used 1.9 vCPU-hours."]}}